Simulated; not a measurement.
{"material": "amorphous SiO₂/largely crystalline HfO₂ with an oxide layer of 75% Zr and 25% Sc", "family": "dipole layers between amorphous silica and largely crystalline hafnia", "design": {"dopant": "Zr", "codopant": "Sc", "share": 25}, "added_cations_1e14_per_cm2": {"Sc": 1.81, "Zr": 5.44}, "method": "Learned potentials made this structure. NEP89 quenched the two films, and PET-MAD relaxed them, and then, with every mass set to 25 u, melted the middle of the stack at 5000 K, held it at 3200 K for 4.5 ps, cooled it to 1400 K in 9 ps and then to 100 K, and relaxed it. r²SCAN at 500 eV (PAW, Γ point, dipole correction) then relaxed it for up to 12 steps, towards 0.12 eV/Å. Atoms tagged 0 stayed where the potentials put them, and those tagged 2 moved as one body. The undoped stacks' and crystalline oxides' values were calculated beforehand in the DFT code, with the same PAW files. A threshold shift is the vacuum step of a blank, which is the same stack with a layer of HfO₂, less this stack's.", "check_against_measurements": "This method missed its check: for six elements, differences between mean shifts were 0.32 V off, where 0.25 was allowed and predicting no change gives 0.44. That supports a large change's direction, and not its size. The other quantities are unchecked. Measured with Sc alone, in other stacks: −0.05 V for a whole film of its oxide, with fixed charge taken out (Adachi et al., ECS Transactions 11(4), 157, 2007). No measured shift was compared for Zr.", "limits": "There is no silicon channel, gate metal or fixed charge, and the layer was put at the interface by hand. The potentials have no explicit long-range electrostatics. PET-MAD's energies favour large dipoles more than r²SCAN's do, so it probably exaggerates differences between layers. The slab's free faces can set its gap. The melt's height is fixed by an assumed volume for each oxide, which the added thickness mostly repeats.", "note": "This is one small glass. Its step scatters from glass to glass by 0.6 to 1.2 V, depending on the layer, so only the mean of many is a prediction. A state's shares are as the DFT code divides it among the atoms, and another division would give other shares.", "zero_of_the_shifts": "The blank only adds HfO₂ to HfO₂, which should shift nothing, yet its vacuum step lies 0.26 ± 0.05 V from that of the stack with no layer, for an unknown cause. So the zero of these shifts is unsure by about that much, and those from the blank were mostly more negative than the measured ones. This layer's mean shift is negative from the blank and positive from the stack with no layer, so the calculation doesn't show which way it moves a threshold.", "threshold_shift_of_all_cells_V": {"mean": -0.095, "standard_error": 0.066, "cells": 127, "mean_from_the_stack_with_no_layer": 0.167}, "r2SCAN": {"vacuum_step_hafnia_less_silica_eV": -2.17, "slab_gap_eV": 4.04, "highest_filled_state_shares": {"Si": 0.02, "O": 0.96, "Hf": 0.01, "Sc": 0.0, "Zr": 0.01}, "lowest_empty_state_shares": {"Si": 0.0, "O": 0.41, "Hf": 0.57, "Sc": 0.01, "Zr": 0.01}, "threshold_shift_V": 0.544, "largest_force_left_eV_per_angstrom": 0.116, "dopants": {"Sc": {"effective_coordination_number": 4.33, "oxygen_bond_angstrom": 2.015, "share_of_its_oxygens_on_Si": 0.22, "share_of_its_oxygens_on_Hf": 0.67}, "Zr": {"effective_coordination_number": 4.66, "oxygen_bond_angstrom": 2.042, "share_of_its_oxygens_on_Si": 0.38, "share_of_its_oxygens_on_Hf": 0.58}}, "Si_O_Si_bridges": 40, "oxygens_on_one_Si": 16, "O_O_bonds": 0}, "structure_from_the_learned_potentials": {"cell_angstrom": [10.5, 10.5, 29.0], "elements": "Si Si O O Si O O Si O Si Si Si O O O O Si Si O O O O Si O O O O O Si O Si O O O O O Si O Si O Si O O O O O O O O O Si O Si Si Si Si O Si O O O O O Si Si O O O O O O Si O O O O O O Hf O O O O O Hf O O Hf O Hf O O Hf O O O Hf Hf O Hf Hf O O Hf O O O O Hf Hf O Hf Hf Hf O O O O Hf O O O O O O O Hf O Hf Hf O O Hf O O O O Hf Hf Hf O Hf O O O O O Sc Zr O Sc O O O O O O O Zr Zr O Zr Zr O O O Zr", "tags": "10011110111001011101001010100101101010011100011111101000111000010011101011221221211222222111112112122221121222212121111222111111212221212121112211111111111111111111111", "positions_angstrom": [[5.531, 2.276, 15.184], [10.06, 7.42, 6.364], [2.42, 7.739, 7.503], [3.663, 8.117, 9.834], [7.037, 1.06, 17.624], [0.736, 3.452, 9.562], [5.463, 6.254, 10.631], [6.4, 3.985, 6.911], [6.624, 0.729, 11.236], [2.644, 1.634, 12.061], [8.968, 9.454, 13.604], [7.18, 6.887, 6.058], [9.618, 8.591, 7.416], [4.218, 1.322, 12.091], [2.889, 2.609, 8.427], [0.69, 9.446, 9.93], [0.792, 3.484, 11.177], [7.892, 3.742, 9.597], [6.654, 5.325, 5.968], [10.154, 5.968, 15.908], [2.307, 5.9, 5.707], [6.117, 7.909, 5.327], [5.352, 4.672, 10.998], [0.992, 3.598, 6.901], [4.204, 4.105, 10.031], [8.722, 7.001, 5.498], [10.181, 7.234, 10.661], [6.251, 1.048, 8.475], [8.091, 9.01, 7.781], [4.872, 4.407, 12.509], [3.432, 8.661, 8.353], [2.086, 0.906, 10.714], [1.889, 1.356, 13.478], [0.709, 1.144, 8.348], [6.709, 3.883, 10.693], [4.889, 4.062, 7.48], [9.677, 5.791, 11.176], [2.571, 5.163, 8.181], [4.986, 8.916, 5.952], [1.392, 8.555, 12.419], [1.585, 0.163, 9.35], [7.858, 8.316, 13.837], [0.806, 8.001, 5.46], [0.138, 6.085, 7.125], [6.625, 2.439, 6.33], [6.084, 2.156, 13.671], [8.242, 2.128, 9.632], [8.729, 5.968, 12.46], [10.272, 2.453, 11.825], [9.005, 4.839, 10.048], [4.255, 7.277, 11.067], [2.778, 10.134, 8.346], [0.235, 8.641, 11.257], [1.266, 2.675, 8.236], [3.678, 4.028, 8.547], [6.469, 0.862, 6.85], [3.058, 6.407, 11.737], [5.706, 0.939, 12.603], [5.663, 10.198, 13.648], [7.447, 4.266, 8.11], [7.717, 10.283, 6.794], [4.834, 8.659, 7.559], [3.55, 8.438, 5.266], [7.286, 0.765, 9.714], [1.484, 5.181, 6.955], [7.299, 7.582, 7.544], [2.319, 3.25, 11.803], [7.939, 9.787, 9.272], [9.535, 9.369, 12.081], [5.354, 0.035, 5.925], [4.894, 8.236, 12.168], [2.321, 7.546, 5.888], [4.738, 6.363, 14.344], [6.422, 10.14, 18.168], [3.729, 4.314, 23.683], [6.174, 7.809, 23.731], [9.005, 3.504, 14.388], [6.494, 6.057, 21.919], [7.611, 0.809, 22.199], [2.231, 4.529, 20.097], [3.773, 6.054, 21.722], [10.18, 9.166, 14.764], [10.472, 8.116, 19.838], [9.028, 9.556, 21.722], [7.611, 4.308, 22.205], [8.982, 7.809, 23.68], [3.728, 0.81, 23.674], [2.362, 7.806, 22.2], [6.169, 0.804, 23.724], [10.332, 10.392, 16.789], [5.256, 0.782, 20.336], [8.643, 1.213, 17.574], [8.934, 9.407, 19.495], [1.779, 0.976, 17.284], [8.976, 0.811, 23.675], [8.963, 6.075, 18.808], [1.766, 9.413, 19.024], [10.276, 6.056, 23.308], [8.082, 0.703, 20.152], [2.362, 4.308, 22.205], [5.027, 9.554, 23.302], [6.493, 2.559, 21.916], [1.248, 9.557, 21.921], [5.461, 5.722, 16.094], [0.512, 5.002, 11.715], [6.173, 4.304, 23.734], [0.171, 1.332, 15.395], [9.021, 2.562, 21.722], [5.025, 6.055, 23.31], [2.359, 0.809, 22.203], [3.772, 2.565, 21.724], [0.189, 6.145, 19.782], [7.614, 7.806, 22.204], [5.056, 2.685, 19.868], [1.243, 6.056, 21.913], [2.199, 0.714, 20.058], [10.402, 3.252, 19.245], [3.809, 9.558, 18.331], [8.642, 2.554, 19.539], [8.98, 4.314, 23.68], [3.775, 9.554, 21.718], [1.242, 2.557, 21.913], [3.691, 2.617, 18.569], [5.043, 7.349, 19.644], [1.531, 3.51, 16.991], [3.069, 9.594, 15.14], [2.035, 2.121, 15.486], [7.636, 4.219, 20.14], [10.275, 9.556, 23.31], [3.457, 6.007, 19.307], [0.924, 7.804, 23.73], [0.918, 0.809, 23.732], [5.024, 2.557, 23.309], [5.125, 4.781, 19.64], [0.923, 4.305, 23.73], [6.665, 2.377, 18.53], [3.732, 7.808, 23.673], [5.317, 9.426, 19.764], [10.273, 2.557, 23.307], [1.665, 5.403, 16.346], [6.287, 1.142, 16.173], [6.752, 6.081, 19.564], [6.498, 9.555, 21.911], [9.022, 6.059, 21.722], [7.416, 6.1, 15.352], [4.046, 1.608, 15.477], [2.051, 6.644, 14.681], [9.776, 1.881, 13.627], [1.732, 2.359, 18.829], [5.474, 8.451, 15.903], [8.589, 6.918, 17.018], [5.6, 3.778, 15.747], [2.33, 4.05, 14.714], [8.474, 0.444, 13.836], [3.692, 5.796, 17.19], [6.648, 6.335, 17.645], [2.424, 7.688, 20.054], [1.359, 6.114, 18.226], [4.487, 10.038, 16.415], [1.613, 8.546, 14.382], [1.196, 8.947, 17.135], [8.933, 5.372, 14.331], [5.875, 8.239, 13.884], [8.896, 8.868, 17.49], [10.499, 0.061, 18.89], [7.432, 8.044, 20.082], [3.268, 5.247, 13.294]]}, "structure_after_r2SCAN": {"cell_angstrom": [10.5, 10.5, 29.0], "elements": "Si Si O O Si O O Si O Si Si Si O O O O Si Si O O O O Si O O O O O Si O Si O O O O O Si O Si O Si O O O O O O O O O Si O Si Si Si Si O Si O O O O O Si Si O O O O O O Si O O O O O O Hf O O O O O Hf O O Hf O Hf O O Hf O O O Hf Hf O Hf Hf O O Hf O O O O Hf Hf O Hf Hf Hf O O O O Hf O O O O O O O Hf O Hf Hf O O Hf O O O O Hf Hf Hf O Hf O O O O O Sc Zr O Sc O O O O O O O Zr Zr O Zr Zr O O O Zr", "tags": "10011110111001011101001010100101101010011100011111101000111000010011101011221221211222222111112112122221121222212121111222111111212221212121112211111111111111111111111", "positions_angstrom": [[5.493, 2.313, 14.964], [10.06, 7.42, 6.364], [2.42, 7.739, 7.503], [3.683, 8.116, 9.81], [7.022, 1.037, 17.364], [0.767, 3.423, 9.587], [5.499, 6.22, 10.624], [6.4, 3.985, 6.911], [6.655, 0.601, 11.206], [2.695, 1.532, 11.988], [8.972, 9.437, 13.387], [7.18, 6.887, 6.058], [9.618, 8.591, 7.416], [4.253, 1.157, 11.962], [2.889, 2.609, 8.427], [0.716, 9.394, 9.839], [0.801, 3.415, 11.195], [7.914, 3.701, 9.566], [6.654, 5.325, 5.968], [9.984, 5.994, 15.607], [2.307, 5.9, 5.707], [6.117, 7.909, 5.327], [5.387, 4.633, 10.988], [0.992, 3.598, 6.901], [4.247, 4.067, 10.014], [8.722, 7.001, 5.498], [10.316, 7.151, 10.5], [6.251, 1.048, 8.475], [8.091, 9.01, 7.781], [4.843, 4.36, 12.475], [3.432, 8.661, 8.353], [2.052, 0.884, 10.661], [2.0, 1.186, 13.39], [0.709, 1.144, 8.348], [6.778, 3.887, 10.707], [4.889, 4.062, 7.48], [9.737, 5.747, 11.008], [2.571, 5.163, 8.181], [4.986, 8.916, 5.952], [1.351, 8.477, 12.365], [1.572, 0.142, 9.307], [7.977, 8.219, 13.714], [0.806, 8.001, 5.46], [0.138, 6.085, 7.125], [6.625, 2.439, 6.33], [6.092, 2.101, 13.48], [8.248, 2.086, 9.624], [8.642, 6.001, 12.147], [10.256, 2.428, 11.864], [9.104, 4.746, 9.915], [4.28, 7.252, 11.006], [2.778, 10.134, 8.346], [0.272, 8.574, 11.149], [1.266, 2.675, 8.236], [3.678, 4.028, 8.547], [6.469, 0.862, 6.85], [3.044, 6.379, 11.584], [5.717, 0.787, 12.551], [5.665, 10.087, 13.685], [7.447, 4.266, 8.11], [7.717, 10.283, 6.794], [4.834, 8.659, 7.559], [3.55, 8.438, 5.266], [7.294, 0.722, 9.693], [1.484, 5.181, 6.955], [7.299, 7.582, 7.544], [2.337, 3.172, 11.794], [7.942, 9.754, 9.263], [9.51, 9.309, 11.87], [5.354, 0.035, 5.925], [4.923, 8.256, 12.065], [2.321, 7.546, 5.888], [4.573, 6.359, 14.09], [6.379, 10.103, 17.824], [3.751, 4.221, 23.29], [6.196, 7.715, 23.338], [8.569, 3.601, 14.237], [6.516, 5.963, 21.526], [7.633, 0.715, 21.806], [2.478, 4.221, 19.719], [3.795, 5.96, 21.33], [10.179, 9.293, 14.538], [10.43, 7.965, 19.459], [9.05, 9.463, 21.329], [7.633, 4.214, 21.812], [9.004, 7.716, 23.287], [3.75, 0.716, 23.281], [2.384, 7.712, 21.808], [6.191, 0.711, 23.331], [10.254, 10.446, 16.439], [5.255, 0.73, 19.984], [8.631, 1.237, 17.254], [8.916, 9.312, 19.15], [1.628, 0.913, 16.978], [8.998, 0.717, 23.282], [8.817, 6.04, 18.278], [1.753, 9.384, 18.556], [10.298, 5.963, 22.915], [8.096, 0.639, 19.768], [2.384, 4.214, 21.812], [5.049, 9.461, 22.909], [6.515, 2.465, 21.524], [1.27, 9.464, 21.528], [5.278, 5.736, 15.833], [0.498, 4.946, 11.73], [6.195, 4.21, 23.341], [0.017, 1.479, 15.103], [9.043, 2.468, 21.33], [5.047, 5.962, 22.917], [2.381, 0.715, 21.81], [3.794, 2.471, 21.331], [-0.123, 5.994, 19.402], [7.636, 7.713, 21.811], [4.947, 2.626, 19.459], [1.265, 5.963, 21.52], [2.193, 0.653, 19.674], [10.388, 3.413, 19.028], [3.761, 9.579, 17.858], [8.664, 2.518, 19.188], [9.002, 4.221, 23.287], [3.797, 9.461, 21.325], [1.264, 2.464, 21.52], [3.69, 2.411, 18.079], [5.063, 7.289, 19.272], [1.423, 3.458, 16.794], [3.143, 9.52, 14.886], [1.979, 2.064, 15.244], [7.701, 4.195, 19.766], [10.297, 9.462, 22.917], [3.419, 5.96, 19.001], [0.946, 7.711, 23.337], [0.94, 0.715, 23.339], [5.046, 2.464, 22.916], [5.134, 4.704, 19.2], [0.945, 4.211, 23.338], [6.658, 2.346, 18.269], [3.754, 7.714, 23.28], [5.095, 9.407, 19.353], [10.295, 2.464, 22.914], [1.498, 5.347, 16.127], [6.302, 1.196, 15.915], [6.728, 6.011, 19.159], [6.52, 9.462, 21.518], [9.044, 5.965, 21.329], [7.146, 6.2, 14.876], [4.034, 1.611, 15.211], [1.956, 6.554, 14.51], [9.359, 1.982, 13.531], [1.737, 2.411, 18.569], [5.501, 8.261, 15.678], [8.389, 7.041, 16.565], [5.525, 3.805, 15.524], [2.19, 4.003, 14.546], [8.309, 0.357, 13.629], [3.535, 5.77, 16.913], [6.568, 6.324, 17.253], [2.524, 7.759, 19.651], [1.302, 5.96, 18.073], [4.662, 10.015, 15.956], [1.595, 8.492, 14.349], [1.139, 8.877, 16.671], [8.747, 5.447, 14.024], [5.97, 8.019, 13.71], [8.819, 8.911, 17.12], [10.468, -0.05, 18.555], [7.519, 7.878, 19.734], [3.133, 5.168, 13.097]]}, "run_times": ["melt and quench of 2 cells with the learned potential PET-MAD, 64 runs (167 atoms): 2,352 to 5,204 s each on 4 vCPUs (AMD EPYC, Intel Xeon).", "r²SCAN relaxation, 128 runs (167 atoms): 99 to 1,208 s each on 16 vCPUs (AMD EPYC, Intel Xeon).", "HSE06 single point, 4 runs (167 atoms): 460 to 646 s each on 16 vCPUs (AMD EPYC)."]}